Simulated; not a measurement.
{"formula": "SrAsO3", "space_group": "P1", "property": "electric field gradients and quadrupole couplings", "method": {"name": "r²SCAN", "program": "dft", "known_error": "In our tests on 74 crystals, 83 quadrupole couplings of various elements lay typically 10% from the measured ones, and within 25% four times in five, though small ones can be far off."}, "notes": ["The gradients are for atoms at rest. Vzz is the tensor's principal value of largest size. A coupling is the size of eQVzz/h, for the isotope's tabulated quadrupole moment Q (Stone, IAEA, INDC(NDS)-0833, 2021). A site's number counts its element's sites in the structure's order.", "The remaining notes are on the crystal's structure and ground state.", "The gap in r²SCAN is typically 20 to 30% too narrow, by our tests."], "caution": "Some of these results are doubtful; see the notes after them.", "values": {"sites": {"Sr1": {"Vzz_1e21_V_per_m2": -8.02, "asymmetry": 0.99, "isotope": "87Sr", "quadrupole_coupling_size_MHz": 59.2, "highest_NQR_line_MHz": 9.03}, "Sr2": {"Vzz_1e21_V_per_m2": 7.11, "asymmetry": 0.02, "isotope": "87Sr", "quadrupole_coupling_size_MHz": 52.4, "highest_NQR_line_MHz": 8.73}, "As1": {"Vzz_1e21_V_per_m2": 7.49, "asymmetry": 0.31, "Vzz_axis": "towards a neighbouring O", "isotope": "75As", "quadrupole_coupling_size_MHz": 56.4, "highest_NQR_line_MHz": 28.6}, "As2": {"Vzz_1e21_V_per_m2": -30.6, "asymmetry": 0.99, "isotope": "75As", "quadrupole_coupling_size_MHz": 230, "highest_NQR_line_MHz": 133}, "O1": {"Vzz_1e21_V_per_m2": 12.3, "asymmetry": 0.15, "isotope": "17O", "quadrupole_coupling_size_MHz": 7.61, "highest_NQR_line_MHz": 2.27}, "O2": {"Vzz_1e21_V_per_m2": 12.8, "asymmetry": 0.06, "isotope": "17O", "quadrupole_coupling_size_MHz": 7.9, "highest_NQR_line_MHz": 2.37}, "O3": {"Vzz_1e21_V_per_m2": 8.41, "asymmetry": 0.51, "isotope": "17O", "quadrupole_coupling_size_MHz": 5.2, "highest_NQR_line_MHz": 1.49}, "O4": {"Vzz_1e21_V_per_m2": 11.4, "asymmetry": 0.63, "isotope": "17O", "quadrupole_coupling_size_MHz": 7.06, "highest_NQR_line_MHz": 1.99}, "O5": {"Vzz_1e21_V_per_m2": 12.3, "asymmetry": 0.06, "isotope": "17O", "quadrupole_coupling_size_MHz": 7.64, "highest_NQR_line_MHz": 2.29}, "O6": {"Vzz_1e21_V_per_m2": 9.48, "asymmetry": 0.06, "isotope": "17O", "quadrupole_coupling_size_MHz": 5.87, "highest_NQR_line_MHz": 1.76}}}, "structure": {"cell": {"a": 4.743, "b": 5.634, "c": 6.887, "alpha": 106.59, "beta": 106.83, "gamma": 90.72}, "sites": [["Sr", "1a", 0, 0, 0], ["Sr", "1a", -0.1664, 0.3217, 0.5429], ["As", "1a", 0.3063, 0.8351, 0.5281], ["As", "1a", 0.469, 0.4865, 0.0975], ["O", "1a", 0.0909, 0.9819, 0.369], ["O", "1a", 0.142, 0.7362, 0.6798], ["O", "1a", 0.107, 0.4039, 0.9397], ["O", "1a", 0.3961, 0.5596, 0.3771], ["O", "1a", 0.6155, 0.0241, 0.6734], ["O", "1a", 0.5835, 0.2078, 0.1355]], "relaxed_in": "r²SCAN", "starting_structure": "a calculated one from the Open Quantum Materials Database"}, "ground_state": {"method": "r²SCAN", "program": "dft", "energy_above_hull_meV_per_atom": 68, "magnetic_order": "none"}, "notes_on_the_results": {"notes": ["By Löwdin's projections, As1's p orbital along the axis of Vzz holds 0.68 electrons, and the two across it 0.67 each on average; As2's p orbital along the axis of Vzz holds 1.00 electrons, and the two across it 0.60 each on average. These counts move charge from anions to cations, so they compare only between sites with like neighbours, and to about 0.03 electron. In our tests such counts followed large changes of a gradient, but not always those of about 10%.", "Where the asymmetry is near 1, Vzz's sign and axis say little.", "The remaining notes are on the crystal's structure and ground state.", "The crystal's relaxation moved far from the starting structure."]}, "run_times": {"this_property": ["r²SCAN single point with electric field gradients (10 atoms, 240 k-points): 10 s on 16 vCPUs (AMD EPYC).", "r²SCAN single point (10 atoms, 240 k-points): 13 s on 16 vCPUs (AMD EPYC).", "Together these used 6.1 vCPU-minutes."]}}